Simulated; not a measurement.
{"formula": "LaAgOS", "space_group": "P4/nmm", "property": "Seebeck coefficient against doping and temperature", "of": {"carriers": "electrons"}, "method": {"name": "Boltzmann equation at a constant relaxation time, on HSE06's bands with spin–orbit coupling, as our own script fitted them to its levels and r²SCAN's", "program": "The DFT code and BoltzTraP2 26.3.1", "known_error": "In our only tests with gaps over 1 eV in r²SCAN, on three oxides and TiCoSb, whose gaps reach 2.2 eV, it fell short of all 14 measured coefficients, typically by a third. Our checks add no k-points between the lines that a note describes, so a value can occasionally be off by several times what they show, above all where many bands cross near an edge, as in a supercell."}, "notes": ["Each mass is that of one parabolic band with as many electrons and the same conductivity or Seebeck coefficient.", "The values without an axis are for grains of all orientations side by side.", "While one sign of carrier conducts, the coefficient depends on how the relaxation time changes with energy, and not on its length. The second set of values has scattering in proportion to the density of states, which in doped crystals missed measurements by more, nearly always falling short, and sometimes had the wrong sign.", "The highest power factor is sought among the dopings of 10¹⁷ to 10²¹ per cm³ that give the coefficient the carriers' own sign, and leave the Fermi level within 0.5 eV of the gap.", "Doping only moves the Fermi level in the static crystal's bands, which is crude at 10²¹ per cm³. Phonon drag and polarons are left out, and whether the crystal can be so doped or so heated isn't calculated.", "The remaining notes are on the crystal's structure and ground state.", "r²SCAN puts Cu's and Ag's filled d levels too high, so such a compound's gap is typically 0.6 to 1.1 eV too narrow, and can close."], "caution": "Some of these results are doubtful; see the notes after them.", "values": {"net_doping_per_cm3": [1e+18, 1e+19, 1e+20, 1e+21], "seebeck_coefficient_microvolt_per_K": {"300 K": [-366, -179, -54, null], "600 K": [-459, -265, -103, null], "900 K": [-516, -320, -144, null]}, "seebeck_coefficient_with_scattering_by_density_of_states_microvolt_per_K": {"300 K": [-316, -134, -22, null], "600 K": [-401, -208, -51, null], "900 K": [-452, -256, -80, null]}, "seebeck_coefficient_by_axis_microvolt_per_K": {"a": {"300 K": [-366, -180, -56, null], "600 K": [-461, -267, -107, null], "900 K": [-521, -325, -151, null]}, "c": {"300 K": [-364, -178, -50, null], "600 K": [-453, -259, -92, null], "900 K": [-501, -305, -121, null]}}, "conductivity_over_relaxation_time_1e18_per_ohm_m_s": {"300 K": [0.072, 0.7, 5.8, null], "600 K": [0.065, 0.64, 5.5, null], "900 K": [0.057, 0.56, 4.9, null]}, "conductivity_over_relaxation_time_by_axis_1e18_per_ohm_m_s": {"a": {"300 K": [0.078, 0.76, 6.4, null], "600 K": [0.071, 0.69, 6.1, null], "900 K": [0.063, 0.62, 5.6, null]}, "c": {"300 K": [0.061, 0.59, 4.7, null], "600 K": [0.054, 0.53, 4.3, null], "900 K": [0.045, 0.44, 3.6, null]}}, "fermi_level_above_the_conduction_band_bottom_eV": {"300 K": [-0.04, 0.03, 0.19, null], "600 K": [-0.15, -0.02, 0.17, null], "900 K": [-0.28, -0.09, 0.14, null]}, "conductivity_mass_in_electron_masses": {"300 K": [0.39, 0.4, 0.48, null], "600 K": [0.43, 0.44, 0.52, null], "900 K": [0.49, 0.5, 0.57, null]}, "seebeck_mass_in_electron_masses": {"300 K": [0.37, 0.37, 0.4, null], "600 K": [0.38, 0.38, 0.4, null], "900 K": [0.4, 0.4, 0.41, null]}, "highest_power_factor_over_relaxation_time_1e10_W_per_m_K2_s": {"300 K": 2.4, "600 K": 6.2, "900 K": 10}, "doping_at_that_power_factor_per_cm3": {"300 K": 2e+19, "600 K": 5e+19, "900 K": 9e+19}, "seebeck_coefficient_at_that_power_factor_microvolt_per_K": {"300 K": -139, "600 K": -142, "900 K": -154}, "gap_of_these_bands_eV": 2.35}, "structure": {"origin_choice": 2, "cell": {"a": 4.069, "c": 9.1}, "sites": [["Ag", "2a", 0.75, 0.25, 0], ["La", "2c", 0.25, 0.25, 0.3646], ["O", "2b", 0.75, 0.25, 0.5], ["S", "2c", 0.25, 0.25, 0.8081]], "relaxed_in": "r²SCAN", "starting_structure": "a measured one from the Crystallography Open Database"}, "ground_state": {"method": "r²SCAN", "program": "dft", "energy_above_hull_meV_per_atom": 0, "magnetic_order": "none"}, "notes_on_the_results": {"notes": ["The bands are r²SCAN's, corrected by a fit to HSE06's own levels at 49 k-points. Near the edges the fit misses a point that is left out of it by about 2 meV, on average.", "The bands have a gap of 2.35 eV, against a gap of 1.76 eV in r²SCAN with spin–orbit coupling. HSE06 places f bands only roughly, so these results would be unreliable if the narrow f bands of La lay near a band edge, which this calculation doesn't tell.", "Within 0.3 eV of their bottom, the conduction bands have minima at Γ (one valley).", "The sums count the calculated bands' states within 1.2 eV of the band edges, with BoltzTraP2's limit on the Fermi function's argument (fd._FD_XMAX) set to 60. For the second set, our script finds the mean squared velocity at each energy in bins of 0.005 meV, on up to eight randomly shifted k-meshes.", "BoltzTraP2 interpolated the bands from 415 k-points that symmetry leaves distinct, and misses further points near the edges by about 1 meV. The crystal's lattice planes lie up to 9.1 Å apart, so each k-point near a band edge was put on a line of 16 across the zone, at right angles to those planes. As a check, the sums were repeated with lines of half as many, and with a Fourier series that is smoother from one line to the next, each time with other random shifts. That changes the given tables of Seebeck coefficients and conductivities by 1% or less, with a coefficient's size taken as at least 86 μV/K and at most 500.", "A null Seebeck coefficient at one doping is where the Fermi level would lie over 0.5 eV beyond the gap, which wasn't calculated."]}, "run_times": {"this_property": ["r²SCAN+SOC single point with band energies, 5 runs (8 atoms, 64 k-points): from 8 s (bands at 40 k-points) to 45 s (bands at 159 k-points) on 16 vCPUs, summing to 1.9 min.", "r²SCAN+SOC single point with band energies (8 atoms, 64 k-points, bands at 10 k-points): 27 s on 4 vCPUs (AMD EPYC).", "Gaussian-process model of a hybrid's correction to the bands, 3 runs: 1 s each on 4 vCPUs, summing to 3 s.", "HSE06+SOC single point with band energies, 2 runs (8 atoms, 32 k-points, light settings): 86 s (bands at 17 k-points) and 1.9 min (bands at 22 k-points) on 16 vCPUs (AMD EPYC).", "BoltzTraP2, band interpolation and Boltzmann transport, 3 runs (8 atoms, 6 bands): from 15 s (226 irreducible k-points) to 19 s (415 irreducible k-points) on 4 vCPUs (AMD EPYC), summing to 52 s.", "BoltzTraP2, band interpolation and search for valleys (8 atoms, 6 bands, 104 irreducible k-points): 3 s on 4 vCPUs (AMD EPYC).", "Together these used 89 vCPU-minutes."]}}